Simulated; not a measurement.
{"material": "amorphous SiO₂/largely crystalline HfO₂ with an oxide layer of 75% Ta and 25% Dy", "family": "dipole layers between amorphous silica and largely crystalline hafnia", "design": {"dopant": "Dy", "codopant": "Ta", "share": 75}, "added_cations_1e14_per_cm2": {"Dy": 1.81, "Ta": 5.44}, "method": "Learned potentials made this structure. NEP89 quenched the two films, and PET-MAD relaxed them, and then, with every mass set to 25 u, melted the middle of the stack at 5000 K, held it at 3200 K for 4.5 ps, cooled it to 1400 K in 9 ps and then to 100 K, and relaxed it. r²SCAN in our DFT code at 500 eV (PAW, Γ point, dipole correction) then relaxed it for up to 12 steps, towards 0.12 eV/Å. Atoms tagged 0 stayed where the potentials put them, and those tagged 2 moved as one body. The undoped stacks' and crystalline oxides' values were calculated beforehand in our DFT code, with the same PAW files. A threshold shift is the vacuum step of a blank, which is the same stack with a layer of HfO₂, less this stack's. The learned potential is poor for open 4f shells, so it melted Y in place of Dy, and only the DFT relaxation tells the two apart. There Dy is trivalent, with its 4f electrons held in the core, so their levels are left out of the gap.", "check_against_measurements": "This method missed its check: for six elements, differences between mean shifts were 0.32 V off, where 0.25 was allowed and predicting no change gives 0.44. That supports a large change's direction, and not its size. The other quantities are unchecked. Measured with Dy alone, in other stacks: about −0.25 V from a 1 nm cap, of which an unknown share reached the interface (Van Elshocht et al., Journal of Vacuum Science and Technology B 27, 209, 2009).", "limits": "There is no silicon channel, gate metal or fixed charge, and the layer was put at the interface by hand. The potentials have no explicit long-range electrostatics. PET-MAD's energies favour large dipoles more than r²SCAN's do, so it probably exaggerates differences between layers. The slab's free faces can set its gap. The melt's height is fixed by an assumed volume for each oxide, which the added thickness mostly repeats.", "note": "This is one small glass. Its step scatters from glass to glass by 0.6 to 1.2 V, depending on the layer, so only the mean of many is a prediction. A state's shares are as our DFT code divides it among the atoms, and another division would give other shares.", "caution": "Some of these results are doubtful; see the notes after them.", "zero_of_the_shifts": "The blank only adds HfO₂ to HfO₂, which should shift nothing, yet its vacuum step lies 0.26 ± 0.05 V from that of the stack with no layer, for an unknown cause. So the zero of these shifts is unsure by about that much, and those from the blank were mostly more negative than the measured ones. This layer's mean shift is negative from the blank and positive from the stack with no layer, so the calculation doesn't show which way it moves a threshold.", "threshold_shift_of_all_cells_V": {"mean": -0.129, "standard_error": 0.079, "cells": 127, "mean_from_the_stack_with_no_layer": 0.136}, "r2SCAN": {"vacuum_step_hafnia_less_silica_eV": -1.708, "slab_gap_eV": 3.952, "highest_filled_state_shares": {"O": 0.95, "Si": 0.0, "Hf": 0.04, "Dy": 0.0, "Ta": 0.02}, "lowest_empty_state_shares": {"O": 0.39, "Si": 0.0, "Hf": 0.6, "Dy": 0.0, "Ta": 0.0}, "threshold_shift_V": 0.1, "largest_force_left_eV_per_angstrom": 0.179, "dopants": {"Dy": {"effective_coordination_number": 5.06, "oxygen_bond_angstrom": 2.27, "share_of_its_oxygens_on_Si": 0.0, "share_of_its_oxygens_on_Hf": 0.82}, "Ta": {"effective_coordination_number": 4.56, "oxygen_bond_angstrom": 1.91, "share_of_its_oxygens_on_Si": 0.29, "share_of_its_oxygens_on_Hf": 0.5}}, "Si_O_Si_bridges": 44, "oxygens_on_one_Si": 8, "O_O_bonds": 0}, "structure_from_the_learned_potentials": {"cell_angstrom": [10.5, 10.5, 30.0], "elements": "O O O Si O Si O Si O O O Si Si O Si O Si O O Si O O O Si Si O O O Si Si O Si O Si O Si O Si O Si O O Si O Si O O O O Si O O O O O O O O O O Si O Si O Si O O O O O Si O Hf Hf O Hf O O O O O O Hf O Hf Hf O Hf O Hf O O O O O Hf Hf Hf O O Hf O Hf O O O O Hf Hf O O O Hf O O O Hf O O Hf O O O Hf O O O O O O Hf O Hf O O O Hf O O Hf O O Hf O O Dy Dy O O O O O Ta O O O Ta O O O O O O O O Ta Ta Ta O Ta", "tags": "11101001101000111110100100000011100101010110010010110101001111001000111022211212212212111122111211121212112121212212112221222121211121221212122111111111111111111111111111", "positions_angstrom": [[2.529, 5.712, 10.109], [1.261, 3.956, 16.491], [4.397, 0.886, 10.01], [3.048, 6.274, 8.678], [5.815, 5.981, 10.131], [3.704, 4.766, 6.213], [3.866, 1.414, 7.723], [4.53, 0.641, 12.907], [9.976, 0.969, 12.238], [5.513, 8.206, 5.598], [8.316, 5.1, 14.375], [8.765, 9.824, 6.531], [5.03, 0.634, 8.54], [2.208, 0.648, 5.774], [2.404, 9.048, 11.916], [6.672, 8.203, 12.921], [5.659, 7.322, 9.258], [8.117, 9.749, 11.493], [8.543, 1.487, 10.053], [8.962, 6.721, 6.722], [2.46, 4.886, 12.765], [8.94, 5.704, 8.002], [10.147, 10.12, 5.686], [2.208, 6.013, 11.655], [7.987, 1.631, 8.518], [7.657, 6.452, 5.752], [0.04, 3.918, 9.159], [5.44, 9.821, 7.649], [5.764, 9.775, 6.042], [8.961, 4.293, 8.798], [3.381, 10.014, 12.736], [6.618, 9.199, 11.67], [0.986, 1.4, 9.348], [3.611, 1.467, 6.123], [2.461, 5.691, 5.61], [7.534, 4.044, 13.416], [8.666, 0.412, 7.721], [10.166, 2.549, 12.647], [1.766, 6.825, 7.857], [1.018, 10.276, 9.36], [6.324, 6.992, 7.796], [7.909, 4.375, 10.019], [4.096, 2.405, 10.627], [6.371, 1.542, 8.59], [6.106, 6.777, 6.19], [8.624, 2.968, 16.119], [8.414, 3.063, 7.868], [5.112, 5.533, 5.787], [2.111, 9.594, 10.395], [1.471, 6.856, 6.248], [5.806, 0.03, 12.128], [10.123, 9.854, 10.041], [4.819, 0.511, 5.446], [0.564, 6.363, 11.856], [8.879, 8.308, 7.127], [5.342, 3.432, 10.403], [3.632, 4.993, 7.834], [3.628, 3.132, 5.8], [2.924, 7.487, 11.93], [2.79, 2.394, 14.988], [9.189, 0.298, 10.971], [6.134, 8.565, 10.215], [1.202, 9.896, 6.193], [1.726, 8.403, 5.713], [6.438, 4.606, 10.677], [1.096, 9.805, 7.797], [4.09, 7.516, 8.876], [7.354, 10.024, 5.714], [8.644, 3.082, 12.765], [2.72, 3.062, 10.049], [1.085, 2.906, 9.951], [10.402, 6.494, 5.98], [4.104, 9.374, 24.12], [9.361, 9.37, 24.132], [5.251, 0.622, 24.554], [2.879, 9.361, 20.438], [2.097, 4.038, 20.832], [0.324, 2.37, 22.735], [7.884, 7.193, 16.102], [5.576, 5.873, 22.735], [5.247, 4.124, 24.549], [7.0, 5.908, 18.916], [4.1, 5.871, 24.119], [8.107, 2.37, 22.549], [5.855, 0.897, 18.996], [1.442, 0.622, 23.017], [7.095, 2.648, 18.899], [7.519, 8.646, 14.68], [1.834, 2.134, 18.685], [8.252, 5.801, 20.503], [0.327, 9.371, 22.736], [8.102, 5.873, 22.548], [4.326, 7.813, 17.759], [7.011, 4.133, 20.956], [4.668, 2.683, 19.522], [1.436, 7.62, 23.013], [5.788, 4.125, 18.533], [2.976, 2.196, 20.381], [4.474, 5.465, 19.357], [2.81, 0.626, 24.492], [0.225, 0.573, 19.158], [0.004, 7.616, 24.547], [2.804, 5.92, 20.38], [5.246, 7.622, 24.55], [6.488, 4.812, 16.717], [6.909, 0.716, 20.776], [8.065, 0.622, 24.51], [5.626, 7.4, 19.298], [4.101, 2.371, 24.122], [5.669, 8.921, 15.374], [2.85, 5.868, 22.53], [9.312, 7.51, 20.316], [1.438, 4.12, 23.014], [2.855, 9.382, 22.532], [4.08, 7.723, 20.522], [5.582, 9.374, 22.74], [8.413, 2.535, 20.403], [8.341, 10.457, 15.014], [2.807, 4.123, 24.488], [9.358, 2.367, 24.131], [0.322, 5.868, 22.731], [9.583, 4.333, 20.222], [8.061, 7.622, 24.505], [6.692, 4.122, 23.031], [0.004, 4.118, 24.549], [4.942, 2.846, 16.959], [2.854, 2.369, 22.531], [9.56, 5.381, 17.571], [2.808, 7.624, 24.482], [1.614, 0.609, 20.879], [8.152, 9.376, 20.335], [9.382, 0.654, 20.66], [9.356, 5.868, 24.13], [9.484, 9.487, 18.772], [8.06, 4.121, 24.505], [8.11, 9.379, 22.549], [0.414, 4.052, 18.321], [0.008, 0.619, 24.552], [6.885, 7.586, 20.96], [6.696, 0.623, 23.034], [1.686, 9.51, 18.803], [5.581, 2.372, 22.741], [6.691, 7.623, 23.032], [1.47, 5.742, 18.869], [4.151, 0.356, 20.219], [2.23, 1.124, 16.632], [0.327, 7.698, 18.84], [0.499, 3.054, 13.946], [0.071, 0.72, 16.929], [4.86, 1.068, 14.437], [6.719, 4.796, 12.248], [3.8, 4.596, 14.992], [0.366, 7.305, 13.458], [1.086, 8.955, 12.899], [9.749, 2.354, 18.761], [4.368, 0.304, 17.527], [4.738, 2.94, 15.148], [6.392, 3.282, 14.269], [1.579, 7.615, 20.818], [9.193, 7.752, 13.863], [1.064, 6.11, 14.731], [7.356, 0.644, 17.52], [0.541, 3.133, 11.438], [4.024, 2.045, 12.213], [6.464, 9.27, 19.093], [8.156, 5.354, 16.248], [1.909, 4.217, 14.666], [8.737, 1.17, 16.432], [2.636, 9.562, 15.85], [4.286, 9.215, 16.549]]}, "structure_after_r2SCAN": {"cell_angstrom": [10.5, 10.5, 30.0], "elements": "O O O Si O Si O Si O O O Si Si O Si O Si O O Si O O O Si Si O O O Si Si O Si O Si O Si O Si O Si O O Si O Si O O O O Si O O O O O O O O O O Si O Si O Si O O O O O Si O Hf Hf O Hf O O O O O O Hf O Hf Hf O Hf O Hf O O O O O Hf Hf Hf O O Hf O Hf O O O O Hf Hf O O O Hf O O O Hf O O Hf O O O Hf O O O O O O Hf O Hf O O O Hf O O Hf O O Hf O O Dy Dy O O O O O Ta O O O Ta O O O O O O O O Ta Ta Ta O Ta", "tags": "11101001101000111110100100000011100101010110010010110101001111001000111022211212212212111122111211121212112121212212112221222121211121221212122111111111111111111111111111", "positions_angstrom": [[2.48, 5.736, 10.115], [0.975, 3.617, 16.366], [4.387, 0.854, 10.004], [3.048, 6.274, 8.678], [5.758, 5.947, 10.088], [3.704, 4.766, 6.213], [3.866, 1.414, 7.723], [4.414, 0.542, 12.899], [9.902, 0.892, 12.227], [5.513, 8.206, 5.598], [7.989, 4.843, 14.453], [8.765, 9.824, 6.531], [5.03, 0.634, 8.54], [2.208, 0.648, 5.774], [2.226, 9.003, 11.908], [6.663, 7.983, 12.764], [5.649, 7.299, 9.238], [8.03, 9.721, 11.454], [8.526, 1.472, 10.051], [8.962, 6.721, 6.722], [2.31, 4.794, 12.727], [8.94, 5.704, 8.002], [10.147, 10.12, 5.686], [2.062, 5.971, 11.656], [7.987, 1.631, 8.518], [7.657, 6.452, 5.752], [0.04, 3.918, 9.159], [5.44, 9.821, 7.649], [5.764, 9.775, 6.042], [8.961, 4.293, 8.798], [3.204, 9.988, 12.69], [6.564, 9.112, 11.632], [0.953, 1.37, 9.356], [3.611, 1.467, 6.123], [2.461, 5.691, 5.61], [7.312, 3.868, 13.335], [8.666, 0.412, 7.721], [10.005, 2.482, 12.586], [1.766, 6.825, 7.857], [0.967, 10.247, 9.35], [6.324, 6.992, 7.796], [7.873, 4.368, 9.991], [4.069, 2.366, 10.629], [6.371, 1.542, 8.59], [6.106, 6.777, 6.19], [8.131, 2.608, 15.912], [8.414, 3.063, 7.868], [5.112, 5.533, 5.787], [2.036, 9.516, 10.365], [1.471, 6.856, 6.248], [5.688, -0.144, 12.184], [10.059, 9.818, 10.002], [4.819, 0.511, 5.446], [0.423, 6.312, 11.905], [8.879, 8.308, 7.127], [5.306, 3.399, 10.386], [3.632, 4.993, 7.834], [3.628, 3.132, 5.8], [2.748, 7.439, 12.034], [2.625, 2.315, 14.697], [9.126, 0.244, 10.947], [6.116, 8.55, 10.156], [1.202, 9.896, 6.193], [1.726, 8.403, 5.713], [6.395, 4.585, 10.638], [1.096, 9.805, 7.797], [4.09, 7.516, 8.876], [7.354, 10.024, 5.714], [8.465, 2.969, 12.669], [2.677, 3.03, 10.09], [1.045, 2.872, 9.958], [10.402, 6.494, 5.98], [3.504, 8.861, 23.662], [8.76, 8.856, 23.674], [4.65, 0.108, 24.096], [2.308, 8.851, 19.988], [1.445, 3.529, 20.253], [-0.276, 1.856, 22.277], [7.315, 6.82, 16.091], [4.976, 5.36, 22.277], [4.646, 3.611, 24.091], [6.572, 5.396, 18.349], [3.5, 5.357, 23.661], [7.506, 1.856, 22.091], [5.312, 0.42, 18.563], [0.841, 0.108, 22.559], [6.62, 2.124, 18.521], [7.226, 8.324, 14.616], [1.37, 1.619, 18.265], [7.753, 5.297, 20.052], [-0.273, 8.858, 22.279], [7.502, 5.36, 22.09], [3.832, 7.321, 17.24], [6.395, 3.705, 20.452], [4.214, 2.213, 19.394], [0.836, 7.107, 22.555], [5.288, 3.598, 18.335], [2.454, 1.658, 19.974], [3.986, 5.015, 18.979], [2.21, 0.113, 24.034], [-0.256, 0.03, 18.685], [-0.597, 7.102, 24.089], [2.294, 5.473, 19.956], [4.646, 7.108, 24.092], [5.873, 4.13, 16.35], [6.355, 0.19, 20.359], [7.464, 0.108, 24.052], [5.094, 6.909, 18.787], [3.501, 1.857, 23.664], [5.281, 8.621, 15.027], [2.249, 5.354, 22.072], [8.765, 7.03, 19.893], [0.838, 3.606, 22.556], [2.255, 8.869, 22.074], [3.543, 7.261, 20.008], [4.981, 8.861, 22.282], [7.919, 1.986, 19.993], [7.958, 10.166, 14.784], [2.207, 3.609, 24.03], [8.758, 1.854, 23.674], [-0.279, 5.355, 22.274], [9.053, 3.769, 19.955], [7.461, 7.108, 24.047], [6.092, 3.608, 22.573], [-0.597, 3.605, 24.091], [4.397, 2.255, 16.909], [2.254, 1.856, 22.073], [9.113, 4.956, 17.467], [2.207, 7.11, 24.024], [1.046, 0.088, 20.436], [7.611, 8.885, 19.865], [8.85, 0.114, 20.197], [8.756, 5.354, 23.673], [8.944, 8.995, 18.286], [7.46, 3.607, 24.047], [7.51, 8.866, 22.091], [0.09, 3.55, 18.143], [-0.592, 0.105, 24.094], [6.314, 7.014, 20.479], [6.096, 0.109, 22.576], [1.138, 8.941, 18.361], [4.98, 1.858, 22.283], [6.091, 7.109, 22.574], [1.037, 5.357, 18.452], [3.578, -0.155, 19.771], [1.873, 0.853, 16.143], [-0.251, 7.16, 18.36], [0.274, 2.986, 13.906], [-0.3, 0.329, 16.532], [4.638, 0.904, 14.461], [6.661, 4.81, 12.202], [3.562, 4.476, 15.077], [0.267, 7.281, 13.512], [0.85, 8.946, 12.8], [9.257, 1.844, 18.348], [3.824, -0.223, 17.163], [4.562, 2.818, 15.122], [6.067, 3.058, 13.95], [1.026, 7.119, 20.404], [9.089, 7.546, 14.074], [1.024, 6.059, 14.739], [6.892, 0.146, 17.216], [0.423, 3.075, 11.415], [4.002, 1.969, 12.198], [5.912, 8.778, 18.668], [7.583, 4.988, 16.284], [1.724, 4.13, 14.592], [8.315, 0.836, 16.24], [2.156, 9.231, 15.351], [3.778, 8.772, 16.08]]}, "notes_on_the_results": {"known_limit": "Where our DFT code holds a lanthanide's 4f shell in the core, it uses pslibrary's PAW files with an added f projector. That projector was set by agreement with VASP, so a repeat in VASP isn't wholly independent. "}, "run_times": ["melt and quench of 2 cells with the learned potential PET-MAD, 64 runs (170 atoms): 2,599 to 6,915 s each on 4 vCPUs (AMD EPYC, Intel Xeon).", "r²SCAN relaxation in our DFT code, 128 runs (170 atoms): 125 to 1,267 s each on 16 vCPUs (AMD EPYC, Intel Xeon).", "HSE06 single point in our DFT code, 4 runs (170 atoms): 543 to 1,200 s each on 16 vCPUs (AMD EPYC, Intel Xeon)."]}